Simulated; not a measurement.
{"formula": "LaY3O6", "space_group": "C2", "property": "point defect", "of": {"defect": "interstitial H"}, "method": {"name": "DD-RSH-CAM supercell at one k-point, with the atoms held where r²SCAN left them after a search in PBEsol, and corrected for its size", "program": "VASP 6.6.1, with our DFT code for the band gap and the permittivities, and pydefect 0.10.1 for the correction", "known_error": "Hydrogen's levels were 0.13 eV from measured ones on average in eight semiconductors, though in wide gaps it came out deep where a shallow state is also seen."}, "notes": ["Charges from +1 to −1 were calculated, in a supercell of 80 atoms whose images lie 10.8 Å apart. There, at one mean-value k-point, away from Γ, VASP relaxed eleven defect structures with PBEsol, and then, with r²SCAN, the best at each charge that the defect held. A relaxation stops, often at its first step in the second functional, once it is predicted to gain under 4 meV more in the first or 8 meV in the second, and that gain is counted. One that runs out of steps may have up to 50 meV left. The size correction (after Kumagai and Oba) uses a static permittivity of 14.0 to 14.2 by axis.", "Only its likeliest places were calculated, so a lower one may have been missed. Only the nearest neighbours are listed, so longer bonds may be left out.", "In our tests on nine oxides of Zn, Cd or main-group metals, DD-RSH-CAM's gap was always wider than the measured one, by 0.7 eV on average. So this gap may be too wide, and levels may lie nearer one edge or both than is given.", "The remaining notes are on the crystal's structure and ground state.", "The gap in r²SCAN is typically 20 to 30% too narrow, by our tests."], "caution": "Some of these results are doubtful; see the notes after them.", "structure": {"cell": {"a": 15.293, "b": 10.789, "c": 10.785, "beta": 134.85}, "sites": [["La", "2a", 0, 0, 0], ["La", "2a", 0, 0.4939, 0], ["La", "4c", 0.03, 0.7764, 0.2831], ["Y", "2b", 0, 0.0609, 0.5], ["Y", "2b", 0, 0.5543, 0.5], ["Y", "4c", 0.0344, 0.2758, 0.7812], ["Y", "4c", 0.2415, 0.2789, 0.7386], ["Y", "4c", 0.2485, 0.5261, 0.9667], ["Y", "4c", 0.2487, 0.0262, 0.5339], ["Y", "4c", 0.2497, 0.2742, 0.249], ["O", "4c", 0.1056, 0.4049, 0.7045], ["O", "4c", 0.114, 0.1517, 0.0087], ["O", "4c", 0.1152, 0.1755, 0.4747], ["O", "4c", 0.1156, 0.9096, 0.5266], ["O", "4c", 0.1232, 0.3699, 0.2684], ["O", "4c", 0.1227, 0.6482, 0.2189], ["O", "4c", 0.123, 0.6698, 0.7568], ["O", "4c", 0.1317, 0.8761, 0.993], ["O", "4c", 0.1519, 0.1361, 0.7811], ["O", "4c", 0.1534, 0.6302, 0.5256], ["O", "4c", 0.1565, 0.4112, 0.0219], ["O", "4c", 0.1591, 0.9171, 0.2917]], "relaxed_in": "r²SCAN", "starting_structure": "a guess, made by putting other elements into another crystal's structure, and relaxing or resizing it with learned potentials"}, "values": {"host_band_gap_eV": 6.55, "stable_charges": null, "transition_levels": [{"charges": "+1/-1", "above_valence_band_eV": null, "below_conduction_band_eV": null}]}, "ground_state": {"method": "r²SCAN", "program": "our DFT code", "energy_above_hull_meV_per_atom": 22, "magnetic_order": "none"}, "notes_on_the_results": {"notes": ["VASP then ran DD-RSH-CAM on two of the defect's structures and on the perfect cell, with the atoms held. Those are the states that were stable in r²SCAN or might become so, and the hybrid hasn't tested any other charge. The valence-band top is the perfect cell's highest level, moved by r²SCAN's step from its k-point to the true top, and the gap of 6.6 eV is DD-RSH-CAM's by our DFT code. DD-RSH-CAM's share of exact exchange falls from 100% at short range to 26% at long range, which is the inverse of the crystal's electronic permittivity, and is half way between at 0.4 Å.", "As the Fermi level rises through the gap, the defect's charge seems to go from +1 to −1. (+1/−1) isn't settled: at a charge of 0, the search for a trapped electron found only one that has at most a quarter of its orbital on any one atom, and whose depth this method can't give. Such a carrier can still be a small polaron that one atom shares with its neighbours. By r²SCAN or r²SCAN+rVV10, with the self-interaction taken out, most that we examined had over two thirds of their orbital on seven atoms. Whatever that state's energy, the charges +1 and −1 cross 4.31 eV above the valence-band top and 2.24 eV below the conduction-band bottom, so the donor level is at least that deep. The charge of −1 may not be stable at all, since the state at a charge of 0 may lie lower.", "Counting from the valence-band top, the study from r²SCAN's energies, in HSE06's gap of 5.2 eV, has (+1/−1) unsettled at 3.17 eV.", "At a charge of +1, it has 1 O at 0.99 Å. At a charge of −1, it has 2 Y at 2.30 to 2.38 Å, 2 La at 2.42 Å and 6 O at 2.59 to 2.73 Å.", "Much of the conduction-band bottom lies on La, whose 4f levels r²SCAN misplaces, so the defect's levels are less sure than usual."]}, "run_times": {"this_property": ["Our DFT code, r²SCAN DFPT permittivity and Born charges with their ground state (40 atoms, 24 k-points, further k-points of its own for the field's response): 84 s on 16 vCPUs (Intel Xeon).", "Our DFT code, RPA@r²SCAN dielectric matrix at one q-point with its ground state (40 atoms, 1 k-point, 2,631 empty bands, 100 eV screening cutoff): 2.4 min on 16 vCPUs (Intel Xeon).", "Our DFT code, DD-RSH-CAM single point (40 atoms, 2×2×2 k-mesh): 5.9 min on 16 vCPUs (Intel Xeon).", "Our DFT code, DD-RSH-CAM's screened stand-in single point with band energies (40 atoms, 2×2×2 k-mesh, bands at 1 k-point): 5.3 min on 16 vCPUs (Intel Xeon).", "Our DFT code, r²SCAN single point (40 atoms, 24 k-points): 25 s on 16 vCPUs (Intel Xeon).", "Our DFT code, HSE06 single point with band energies (40 atoms, 2×2×2 k-mesh, bands at 1 k-point): 6.3 min on 16 vCPUs (Intel Xeon).", "Our DFT code, r²SCAN single point with band energies (40 atoms, 3×3×3 k-mesh, bands at 4 k-points): 33 s on 16 vCPUs (Intel Xeon).", "Our DFT code, r²SCAN DFPT Γ-point phonons, permittivity and Born charges with their ground state (40 atoms, 24 k-points, further k-points of its own for the field's response): 4.6 min on 16 vCPUs (AMD EPYC).", "pydefect, finite-size charge corrections, 21 runs: 2 to 4 s each on 4 vCPUs, summing to 62 s.", "Its runs, timed or not, include those on the perfect crystal, and the semilocal search for the defect's structures."]}}